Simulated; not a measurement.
{"formula": "Y2SnSi", "space_group": "Amm2", "property": "electric field gradients and quadrupole couplings", "method": {"name": "r²SCAN", "program": "dft", "known_error": "In our tests on 74 crystals, 83 quadrupole couplings of various elements lay typically 10% from the measured ones, and within 25% four times in five, though small ones can be far off."}, "notes": ["The gradients are for atoms at rest. Vzz is the tensor's principal value of largest size. A site's number counts its element's sites in the structure's order.", "Spin–orbit coupling is left out, which can move the gradients at and beside Sn. In our tests it moved some heavy elements' by next to nothing, and Bi's in Bi₂Se₃ by over half."], "caution": "Some of these results are doubtful; see the notes after them.", "structure": {"cell": {"a": 4.056, "b": 4.415, "c": 11.024}, "sites": [["Y", "2a", 0, 0, 0], ["Y", "2b", 0.5, 0, 0.2797], ["Sn", "2a", 0, 0, 0.7173], ["Si", "2b", 0.5, 0, 0.5465]], "relaxed_in": "r²SCAN", "starting_structure": "a calculated one from the Open Quantum Materials Database"}, "values": {"sites": {"Y1": {"Vzz_1e21_V_per_m2": -1.11, "asymmetry": 0.22}, "Y2": {"Vzz_1e21_V_per_m2": -1.67, "asymmetry": 0.27}, "Sn": {"Vzz_1e21_V_per_m2": -14.3, "asymmetry": 0.35}, "Si": {"Vzz_1e21_V_per_m2": -2.97, "asymmetry": 0.05, "Vzz_axis": "along b"}}}, "ground_state": {"method": "r²SCAN", "program": "dft", "energy_above_hull_meV_per_atom": 60, "magnetic_order": "none"}, "notes_on_the_results": {"notes": ["By Löwdin's projections, Si's p orbital along the axis of Vzz holds 1.16 electrons, and the two across it 0.97 each on average. These counts move charge from anions to cations, so they compare only between sites with like neighbours, and to about 0.03 electron. In our tests an imbalance of under 0.2 electron followed the gradient poorly.", "At Y1, Y2 and Sn, a coarser mesh of k-points may change the gradient by up to a quarter, or by 0.04 × 10²¹ V/m² where it is small."]}, "run_times": {"this_property": ["r²SCAN single point with electric field gradients, 2 runs (4 atoms): 23 s (4,000 k-points) and 52 s (10,164 k-points) on 16 vCPUs (Intel Xeon).", "r²SCAN single point (4 atoms, 2,048 k-points): 39 s on 4 vCPUs (Intel Xeon).", "Together these used 23 vCPU-minutes."]}}